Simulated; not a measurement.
{"formula": "TcIr", "space_group": "P-6m2", "property": "orbital make-up of the electronic states", "method": {"name": "r²SCAN, with Löwdin's projections of the states", "program": "our DFT code", "known_error": "In our tests on 61 crystals, our DFT code and VASP agreed within 0.05 eV on a centre and 1 point on a share nine times in ten, but another choice of orbitals often changes a share by 10 to 60% of itself, and typically moves a centre by 0.1 eV, or by 0.3 for an early metal's d and 0.7 for a metal's p."}, "notes": ["Our DFT code projects the states on free atoms' orbitals, made orthogonal by Löwdin's method, and our own script averages over energy, so counts and shares are approximate.", "A shell's centre is the mean energy of the middle 80% of its filled states, over all its element's atoms, and its marks are the means around their 10% and 90% points. Its count includes its share of the bonds, so a formally empty shell has one too.", "Energies are from the Fermi level, and states are counted down to −12 eV. A shell may have gaps between its marks, so its centre is a mean and needn't be a level. Weight in a distant band can pull a mark far out, and the centre too.", "Densities of states are of both spins, and are converged to about 5%, except beside narrow peaks and in dips. Those at the Fermi level are averaged over about 0.1 eV, so beside a steep edge they take in its tail.", "The rest of the states lies in shells that aren't named, such as most elements' outer s, or in no orbital, as between the atoms. Most metals' empty p shells aren't projected on, so their neighbours' counts and shares take in part of that weight.", "These states are calculated without spin–orbit coupling, which would split Ir 5d."], "structure": {"cell": {"a": 2.734, "c": 4.354}, "sites": [["Tc", "1a", 0, 0, 0], ["Ir", "1d", "1/3", "2/3", 0.5]], "relaxed_in": "r²SCAN", "starting_structure": "a calculated one from the Materials Project"}, "values": {"filled_shells": {"Tc 4d": {"electrons_per_atom": 6.0, "centre_eV": -3.13, "lower_mark_eV": -6.1, "upper_mark_eV": -0.7}, "Ir 5d": {"electrons_per_atom": 7.8, "centre_eV": -4.1, "lower_mark_eV": -6.6, "upper_mark_eV": -1.4}}, "states_at_the_fermi_level_per_eV_per_atom": 0.71, "mean_states_per_eV_per_atom_in_ranges_from_the_fermi_level": {"−1.5 to 0 eV": 0.78, "−0.3 to 0 eV": 0.71, "0 to 0.3 eV": 0.74, "0 to 1.5 eV": 0.92}, "shares_at_the_fermi_level_percent": {"Tc 4d": 56, "Ir 5d": 36, "the rest": 8}, "states_at_the_fermi_level_per_eV_per_atom_of_its_element": {"Tc 4d": 0.79, "Ir 5d": 0.51}}, "ground_state": {"method": "r²SCAN", "program": "our DFT code", "energy_above_hull_meV_per_atom": 92, "magnetic_order": "none"}, "notes_on_the_results": {"notes": ["Within 1.5 eV of the Fermi level the density of states, per eV and atom and averaged over about 0.1 eV, is highest (1.18) at +1.05 eV. Within 1.5 eV of the Fermi level it is lowest (0.70) at +0.45 eV.", "The remaining notes are on the crystal's structure and ground state.", "The crystal lies 92 meV per atom above another structure of this formula, one from OQMD in space group Pmma."]}, "run_times": {"this_property": ["Our DFT code, r²SCAN single point with density of states (2 atoms, 1,800 k-points, 11,760-point k-mesh for the density of states): 17 s on 4 vCPUs (Intel Xeon)."]}}